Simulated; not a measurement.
{"formula": "Rb3Sc2NpS6", "space_group": "C2/m", "property": "altermagnetism and spin splitting", "method": {"name": "r²SCAN+rVV10", "program": "dft", "known_error": "Its classing of a given order agreed with a second analysis for all 137 antiferromagnets in our tests, so it is as sure as the calculated order and structure."}, "notes": ["These values belong to the calculated collinear order, which may well not be the real one, and another order would have others.", "The values leave out spin–orbit coupling.", "The remaining notes are on the crystal's structure and ground state.", "A partly filled 5f shell has several states in r²SCAN, and a calculation can end in one that is up to 0.1 eV per atom above the lowest, with another gap and another ranking of the magnetic orders.", "The moments on neptunium are the spins alone, without the orbital moment, which opposes the spin and is usually as large or larger. The real moments on neptunium, and their order, may be quite different, or they may vanish.", "r²SCAN puts the filled 5f levels of neptunium too high and the empty ones too low, so the real gap may be much wider than r²SCAN's.", "r²SCAN+rVV10 can choose the wrong magnetic order, or give one to a crystal that really has none."], "values": {"is_altermagnet": false, "largest_spin_moment_within_a_sphere_μB": 3.6}, "structure": {"cell": {"a": 6.841, "b": 11.821, "c": 7.913, "beta": 106.64}, "sites": [["Rb", "2a", 0, 0, 0], ["Rb", "4g", 0, 0.3366, 0], ["Sc", "4h", 0, 0.1662, 0.5], ["Np", "2d", 0, 0.5, 0.5], ["S", "4i", 0.2108, 0, 0.6875], ["S", "8j", 0.2397, 0.3244, 0.6889]], "relaxed_in": "r²SCAN+rVV10", "starting_structure": "a calculated one from the Alexandria database"}, "ground_state": {"method": "r²SCAN+rVV10", "program": "dft", "energy_above_hull_meV_per_atom": 14, "magnetic_order": "antiferromagnetic"}, "notes_on_the_results": {"notes": ["In the calculated order, spins are opposed in 2/3 of the Np–Np pairs at 6.83 Å and in none at 7.91 Å. The real crystal's pattern can be another.", "It isn't an altermagnet, since a translation takes one spin's atoms to the other's, which makes the two spins' bands the same at every k-point. None of the orders that were searched is one."]}}